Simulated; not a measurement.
{"formula": "TlHCl4", "space_group": "C2/c", "property": "band gap", "method": {"name": "HSE06, without phonons or spin–orbit coupling, but for the values that name the coupling", "program": "dft", "known_error": "In our tests on 150 semiconductors to which it gave 1 to 4 eV, HSE06 missed the measured gap by 0.3 eV on average, and was up to about 1 eV too narrow in ionic ones."}, "notes": ["HSE06's band edges were sought on its k-mesh, at points where the ground state's bands lie at or near their edges, and where its own levels pointed to a narrower gap. So a place that symmetry doesn't fix is usually taken from those bands, and is only rough.", "The change that spin–orbit coupling makes to the gap is from HSE06 made self-consistent with it.", "Coordinates of k are in the reciprocal axes of the conventional cell."], "structure": {"cell": {"a": 5.78, "b": 17.74, "c": 6.568, "beta": 94.7}, "sites": [["Tl", "4e", 0, 0.0557, 0.25], ["H", "4e", 0, 0.6532, 0.25], ["Cl", "8f", 0.2297, 0.3424, 0.8912], ["Cl", "8f", 0.2474, 0.0528, 0.593]], "relaxed_in": "r²SCAN+rVV10", "starting_structure": "a calculated one from the Alexandria database"}, "values": {"band_gap_eV": 3.43, "gap_type": "indirect", "valence_top_at": "near k = (0.33, 0, 0.23)", "conduction_bottom_at": "Γ", "least_direct_gap_eV": 3.56, "least_direct_gap_at": "Γ", "band_gap_with_spin_orbit_eV": 3.44, "least_direct_gap_with_spin_orbit_eV": 3.57}, "ground_state": {"method": "r²SCAN+rVV10", "program": "dft", "energy_above_hull_meV_per_atom": 54, "band_gap_eV": 2.66, "band_gap_with_spin_orbit_eV": 2.67, "magnetic_order": "none"}, "run_times": {"this_property": ["HSE06 single point with band energies, 2 runs (12 atoms): 8 s (10 k-points, bands at 1 k-point) and 34 s (36 k-points, bands at 7 k-points) on 16 vCPUs (Intel Xeon).", "HSE06+SOC single point with band energies (12 atoms, 10 k-points, bands at 1 k-point): 1.7 min on 16 vCPUs (Intel Xeon).", "Together these used 38 vCPU-minutes."]}}